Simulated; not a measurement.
{"formula": "GaTaVO6", "space_group": "P4_2nm", "property": "magnetic ground state among collinear orders", "method": {"name": "r²SCAN+U (U = 1 eV on V)", "program": "dft", "known_error": "On oxides and halides with a U in our tests, it told rightly whether a magnet has a net moment or is an antiferromagnet in 158 of 184, missed measured ordered moments by 0.3 μB on average, and gave an order to 10 of 11 that really have none. Its competing phases and elements may have used one too. Put on one zero, their energies agreed within 0.13 meV per atom in nine of ten, but about one magnetic run in fifty ended in another state."}, "notes": ["The moments are spins alone, and a site's is that within a sphere whose radius is about 0.4 of its atom's shortest bond.", "A label such as O3 counts that element's sites, in the structure's order.", "The values with spin–orbit coupling rest on a further run, with no atom moved and the spins started along c. All the others leave it out.", "A U can give moments to a compound with one d electron that really has none, as it does the metal SrVO₃, and VO₂, whose ions really pair."], "caution": "Some of these results are doubtful; see the notes after them.", "values": {"magnetic_order": "antiferromagnetic", "kind_of_order_is_decided_in_this_method": true, "net_moment_μB_per_formula_unit": 0.0, "site_moments_μB": {"V": [0.82, -0.82], "O3": [0.03, -0.03]}, "with_spin_orbit": {"sizes_of_spin_moments_μB": {"V": 0.82}}, "without_it_on_the_same_k_points": {"sizes_of_spin_moments_μB": {"V": 0.82}}, "list_of_orders": [{"order": "spins opposed in all of the V–V pairs at 4.57 Å and half at 5.55 Å", "energy_meV_per_magnetic_atom": -2.8}, {"order": "the ground state's order (spins opposed in none of the V–V pairs at 4.57 Å and all at 5.55 Å)", "energy_meV_per_magnetic_atom": -2.8}, {"order": "spins opposed in none of the V–V pairs at 4.57 Å and half at 5.55 Å", "energy_meV_per_magnetic_atom": -1.4}, {"order": "spins opposed in half of the V–V pairs at 4.57 Å and half at 5.55 Å", "energy_meV_per_magnetic_atom": -1.4}, {"order": "parallel spins", "energy_meV_per_magnetic_atom": 0}]}, "structure": {"cell": {"a": 4.572, "c": 9.018}, "sites": [["Ga", "2a", 0, 0, 0], ["Ta", "2a", 0, 0, 0.3376], ["V", "2a", 0, 0, 0.6691], ["O", "4c", 0.1942, 0.1942, 0.8315], ["O", "4c", 0.1977, 0.1977, 0.5008], ["O", "4c", 0.2057, 0.2057, 0.1681]], "relaxed_in": "r²SCAN+U (U = 1 eV on V)", "starting_structure": "a calculated one from the Alexandria database"}, "ground_state": {"method": "r²SCAN+U", "program": "dft", "energy_above_hull_meV_per_atom": 23}, "notes_on_the_results": {"notes": ["By their coarse meshes of k-points, the list's energies can be several meV off.", "Spins are parallel out to 4.57 Å, and opposed in all of the V–V pairs at 5.55 Å and in none at 6.47 Å. The spins form alternating (001) layers, 4.5 Å apart.", "This is the lowest state found from eight collinear starts. The list's distances and energies, per V, are from rougher runs with fewer k-points, on the structure relaxed from parallel spins. With the full k-points, and relaxed only where that promised a gain, this state lies 2.8 meV per V below parallel spins. Relaxing this order promised next to no gain, so its structure is the one to which the parallel start relaxed. The order that is lowest in the list has no final run to set against this one, so the pattern of the opposed spins is in doubt. The list leaves out the state without moments, which lies at +784.", "The electrons with a U may settle in several states, and this is the lowest that a search found in this cell."]}}